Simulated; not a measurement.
{"formula": "BaNpCl6", "space_group": "R-3", "property": "relaxed structure and formation energy", "method": {"name": "r²SCAN+rVV10", "program": "dft", "known_error": "On compounds of Pa to Cm in our tests, with or without rVV10, it missed over 50 measured formation enthalpies by 0.07 to 0.08 eV per atom and 147 volumes by 2.2% on average."}, "notes": ["A learned potential took the relaxation's first steps, and DFT finished it. No distortion of lower symmetry was looked for, except any that an order of spins or orbitals brings, so the crystal may be unstable against one.", "The values with spin–orbit coupling rest on a further run, with no atom moved and the spins started along c. All the others leave it out. With Pa to Cm we haven't tested the coupling's effect on the formation energy against measurement, and it can differ much between functionals and between programs.", "The hull is built from a list of measured and predicted phases of these elements, in the same method. Most of those were relaxed by a learned potential and then loosely by DFT, which in a few left the potential's cell as it was.", "In our tests the cohesive energies of Th to Cm missed by up to 1 eV per atom.", "The formation energy is relative to bcc Ba, α-Np and Cl₂ molecules.", "Our list of phases has no other structure of this formula, so none was compared.", "A partly filled 5f shell has several states in r²SCAN, and a calculation can end in one that is up to 0.1 eV per atom above the lowest, with another gap and another ranking of the magnetic orders.", "The moments on neptunium are the spins alone, without the orbital moment, which opposes the spin and is usually as large or larger. The real moments on neptunium, and their order, may be quite different, or they may vanish.", "Neptunium has no stable isotope, so this crystal is radioactive.", "With spin–orbit coupling a gap in r²SCAN+rVV10 is usually too narrow, so it needn't be nearer the real one than the gap without.", "r²SCAN+rVV10 can choose the wrong magnetic order, or give one to a crystal that really has none."], "caution": "Some of these results are doubtful; see the notes after them.", "structure": {"cell": {"a": 6.769, "c": 19.239}, "sites": [["Ba", "3a", 0, 0, 0], ["Np", "3b", 0, 0, 0.5], ["Cl", "18f", 0.0464, 0.3356, 0.422]], "relaxed_in": "r²SCAN+rVV10", "before_relaxation": {"source": "a calculated one from the Alexandria database", "space_group": "R-3", "cell": {"a": 7.078, "c": 19.754}, "sites": [["Ba", "3a", 0, 0, 0], ["Np", "3b", 0, 0, 0.5], ["Cl", "18f", 0.0175, 0.3102, 0.4233]]}}, "values": {"formation_energy_eV_per_atom": -2.473, "energy_above_hull_meV_per_atom": 30, "cohesive_energy_eV_per_atom": 4.35, "band_gap_eV": 1.8, "gap_is_direct": false, "least_direct_gap_eV": 1.88, "density_g_per_cm3": 3.83, "volume_Å3_per_atom": 31.81, "magnetic_order": "ferromagnetic", "kind_of_order_is_decided_in_this_method": false, "net_moment_μB_per_formula_unit": 3.0, "formation_energy_with_spin_orbit_eV_per_atom": -2.47, "band_gap_with_spin_orbit_eV": 1.62, "dimensions_of_bonding": 3, "is_polar": false, "nearest_neighbours_Å": {"Np–Cl": 2.61, "Ba–Cl": 3.08}, "neighbours": {"Ba": "6 Cl at 3.08 Å [BaCl₆ octahedron]", "Np": "6 Cl at 2.61 Å [NpCl₆ octahedron]", "Cl": "1 Np at 2.61 Å and 1 Ba at 3.08 Å"}, "lowest_mixture_of_other_formulas": [{"formula": "NpCl4", "space_group": "I4_1/a", "share_of_atoms": 0.625, "formation_energy_eV_per_atom": -2.186, "structure_is_by_analogy": true}, {"formula": "BaCl2", "space_group": "Pnma", "share_of_atoms": 0.375, "formation_energy_eV_per_atom": -3.03, "structure_is_from": "the Materials Project"}], "energy_above_that_mixture_meV_per_atom": 30}, "notes_on_the_results": {"notes": ["The lowest orders that were compared lie within 1 meV per magnetic atom of each other, so in this method the crystal would order only below about 10 K, if at all, unless other pairs of spins couple more strongly.", "Through its 6 Cl, Ba shares corners with 6 Np. Through its 6 Cl, Np shares corners with 6 Ba.", "The NpCl₄ in the mixture lies 5 meV per atom below a measured form, which is in space group I4_1/amd (COD 4031207).", "The magnetic order is undecided, since the lowest states are too close to rank with confidence.", "The gap depends on the order: in r²SCAN+rVV10 and on the same k-points, another state, with opposed spins and no net moment, has a gap that is 0.09 eV wider.", "The band gap is indirect, from Γ to the zone-boundary point k = (0, 0, 1.5). Both edges of the gap belong to the majority spin. The least direct gap within one spin lies at the zone-boundary point k = (0.5, 0, 0.5). r²SCAN puts the filled 5f levels of neptunium too high and the empty ones too low, so the real gap may be much wider than r²SCAN's, as it was by 1.5 to 2 eV in our tests of three dioxides. Here k is in the reciprocal axes of the conventional cell."]}, "run_times": {"relaxation_and_ground_state": ["The learned potential PET-OMat, first guess at the structure, which DFT may not use (8 atoms): 7 s on 4 vCPUs (AMD EPYC).", "r²SCAN+rVV10 single point, 5 runs: from 35 s (8 atoms, 50 k-points, light settings) to 77 s (8 atoms, 50 k-points, spin-polarised) on 4 vCPUs (Intel Xeon), summing to 5.0 min.", "r²SCAN+rVV10 single point, 4 runs (spin-polarised): from 18 s (16 atoms, 32 k-points, light settings) to 43 s (16 atoms, 98 k-points) on 16 vCPUs (AMD EPYC), summing to 1.8 min.", "r²SCAN+rVV10 relaxation (8 atoms, 50 k-points, spin-polarised, 6 steps): 64 s on 16 vCPUs (AMD EPYC).", "r²SCAN+rVV10 single point with band energies, 2 runs (8 atoms, 196 k-points, spin-polarised): 27 s (bands at 35 k-points) and 31 s (bands at 41 k-points) on 16 vCPUs (AMD EPYC).", "r²SCAN+rVV10 single point with band energies (8 atoms, 25 k-points, bands at 13 k-points, spin-polarised): 87 s on 4 vCPUs (Intel Xeon).", "r²SCAN+rVV10+SOC single point with band energies, 2 runs (8 atoms, 25 k-points): 52 s (bands at 13 k-points) and 73 s (with a search for the band edges over many further k-points) on 16 vCPUs (AMD EPYC).", "Together these used 2.0 vCPU-hours."]}}